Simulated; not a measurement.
{"formula": "Ca2Rh5Ga2Ge", "space_group": "P4/mbm", "property": "orbital make-up of the electronic states", "method": {"name": "r²SCAN, with Löwdin's projections of the states", "program": "our DFT code", "known_error": "In our tests on 61 crystals, our DFT code and VASP agreed within 0.05 eV on a centre and 1 point on a share nine times in ten, but another choice of orbitals often changes a share by 10 to 60% of itself, and typically moves a centre by 0.1 eV, or by 0.3 for an early metal's d and 0.7 for a metal's p."}, "notes": ["Our DFT code projects the states on free atoms' orbitals, made orthogonal by Löwdin's method, and our own script averages over energy, so counts and shares are approximate.", "A shell's centre is the mean energy of the middle 80% of its filled states, over all its element's atoms, and its marks are the means around their 10% and 90% points. Its count includes its share of the bonds, so a formally empty shell has one too.", "Energies are from the Fermi level, and states are counted down to −12 eV, or −17 for Ga 4s, Ga 4p, Ge 4s and Ge 4p. A shell may have gaps between its marks, so its centre is a mean and needn't be a level. Weight in a distant band can pull a mark far out, and the centre too.", "Densities of states are of both spins, and are converged to about 5%, except beside narrow peaks and in dips. Those at the Fermi level are averaged over about 0.1 eV, so beside a steep edge they take in its tail.", "The rest of the states lies in shells that aren't named, such as most elements' outer s, or in no orbital, as between the atoms. Most metals' empty p shells aren't projected on, so their neighbours' counts and shares take in part of that weight.", "The empty d shell of Ca is projected on for the shares, and not for the counts.", "The d shell of Ca is wide enough to take in part of the neighbours' states, so its weight at the Fermi level can be too high."], "structure": {"cell": {"a": 10.142, "c": 3.161}, "sites": [["Ca", "4g", 0.1713, 0.6713, 0], ["Rh", "2c", 0, 0.5, 0.5], ["Rh", "8j", 0.0633, 0.1932, 0.5], ["Ga", "4g", 0.3698, 0.8698, 0], ["Ge", "2a", 0, 0, 0]], "relaxed_in": "r²SCAN", "starting_structure": "a calculated one from the Alexandria database"}, "values": {"filled_shells": {"Rh 4d": {"electrons_per_atom": 8.5, "centre_eV": -2.38, "lower_mark_eV": -4.2, "upper_mark_eV": -1.0}, "Ga 4s": {"electrons_per_atom": 1.2, "centre_eV": -7.31, "lower_mark_eV": -8.7, "upper_mark_eV": -3.5}, "Ga 4p": {"electrons_per_atom": 2.3, "centre_eV": -3.36, "lower_mark_eV": -5.8, "upper_mark_eV": -1.0}, "Ge 4s": {"electrons_per_atom": 1.4, "centre_eV": -9.54, "lower_mark_eV": -10.7, "upper_mark_eV": -6.1}, "Ge 4p": {"electrons_per_atom": 2.8, "centre_eV": -3.88, "lower_mark_eV": -5.9, "upper_mark_eV": -1.1}}, "states_at_the_fermi_level_per_eV_per_atom": 0.24, "mean_states_per_eV_per_atom_in_ranges_from_the_fermi_level": {"−1.5 to 0 eV": 0.76, "−0.3 to 0 eV": 0.31, "0 to 0.3 eV": 0.3, "0 to 1.5 eV": 0.39}, "shares_at_the_fermi_level_percent": {"Rh 4d": 60, "Ga 4p": 11, "Ca 3d": 9, "Ge 4p": 8, "Ga 4s": 1, "the rest": 11}, "states_at_the_fermi_level_per_eV_per_atom_of_its_element": {"Ca 3d": 0.11, "Rh 4d": 0.29, "Ga 4s": 0.008, "Ga 4p": 0.14, "Ge 4s": 0.005, "Ge 4p": 0.19}}, "ground_state": {"method": "r²SCAN", "program": "our DFT code", "energy_above_hull_meV_per_atom": 63, "magnetic_order": "none"}, "notes_on_the_results": {"notes": ["Within 1.5 eV of the Fermi level the density of states, per eV and atom and averaged over about 0.1 eV, is highest (1.50) at the lower end of that range. Within 1.5 eV of the Fermi level it is lowest (0.24) at the Fermi level."]}, "run_times": {"this_property": ["Our DFT code, r²SCAN single point with density of states, 2 runs (20 atoms, 176 k-points, 1,029-point k-mesh for the density of states): 62 to 74 s each on 16 vCPUs (Intel Xeon).", "Of these, the runs added for the analysis of the shells (methods run: r²SCAN) used 20 vCPU-minutes.", "Of these, the runs added for the analysis of the Fermi level (methods run: r²SCAN) used 17 vCPU-minutes.", "A calculation may also rest on runs that weren't added for it."]}}